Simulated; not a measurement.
{"formula": "PbSe2", "space_group": "Pa-3", "property": "refractive index and optical absorption", "method": {"name": "r²SCAN with spin–orbit coupling, by independent particles, with the shift that would give HSE06's gap without the coupling, and without excitons, local fields or phonons", "program": "dft"}, "notes": ["Optical spectrum by independent particles, in the DFT code with r²SCAN and spin–orbit coupling, on the structure that r²SCAN+rVV10 relaxed, without excitons, local fields or phonons. Each transition is smeared by 0.1 eV, which limits how well an onset is placed.", "The remaining notes are on the crystal's structure and ground state.", "The ground state's two gaps alone don't show whether spin–orbit coupling has inverted the bands.", "Without spin–orbit coupling, the gap in r²SCAN+rVV10 of a compound of Pb, Bi or Po can be far wider than the real one, as it is in PbTe and Bi₂Te₃.", "With spin–orbit coupling a gap in r²SCAN+rVV10 is usually too narrow, unless the bands are inverted, so it needn't be nearer the real one than the gap without."], "caution": "Some of these results are doubtful; see the notes after them.", "values": {"refractive_index_at_589_nm": null, "onset_of_direct_absorption_at_1_per_μm_eV": null}, "structure": {"cell": {"a": 7.179}, "sites": [["Pb", "4a", 0, 0, 0], ["Se", "8c", 0.4048, 0.4048, 0.4048]], "relaxed_in": "r²SCAN+rVV10", "starting_structure": "a calculated one from the Open Quantum Materials Database"}, "ground_state": {"method": "r²SCAN+rVV10", "program": "dft", "energy_above_hull_meV_per_atom": 67, "magnetic_order": "none"}, "notes_on_the_results": {"notes": ["Since the unshifted direct gap with the coupling is so narrow, none of the figures in these notes is given as a value.", "Every transition is moved up by 0.38 eV, which without the coupling would make the least direct gap 1.22 eV, as in HSE06. The coupling narrows r²SCAN's least direct gap by 0.72 eV, to 0.12 eV, which the shift makes 0.50 eV. It narrows r²SCAN's band gap by 0.46 eV, and the same change turns the 0.92 eV in HSE06 into 0.46 eV.", "Averaged over polarisations, absorption reaches 1 per μm (10⁴ cm⁻¹) at 0.50 eV, which is 0.04 eV above the band gap of 0.46 eV, and 10 per μm at 1.45 eV. At 589 nm (2.10 eV) it is 21 per μm.", "Up to 8 eV, the mean ε₂ has peaks of 7.7 at 1.7 eV and 11 at 5.5 eV.", "With the ions held, the mean permittivity is 12.82 in the static limit, for a long-wave index of 3.58. At 589 nm the refractive index is 3.32. That photon's energy lies above the direct gap, so the index there is the real part of a complex one, and can change fast with the wavelength. The index rises by 0.0381 from 656 to 486 nm, for an Abbe number of 60.9, which doesn't count, since the crystal absorbs at or near those wavelengths.", "Sunlight (AM1.5G) offers 66.8 mA/cm² above the band gap of 0.46 eV, of which a film 500 nm thick on a mirror, with no reflection at its front, absorbs 64.7. With only the radiative loss of a perfect absorber with that gap, the film's efficiency would be 12.5%.", "Without the coupling, by the same functional and shift, absorption would reach 1 per μm at 1.22 eV, which is 0.30 eV above its band gap of 0.92 eV; at 589 nm the absorption would be 17 per μm and the index 3.18; the film's efficiency would be 22.2%.", "The shift exceeds the unshifted direct gap with the coupling, so the strength of the absorption near the edge is uncertain. With the coupling the unshifted direct gap is under 0.15 eV. In this sum one k-point at so narrow a gap stands for its whole cell of the mesh, or is missed, so the absorption near the edge and the permittivity can be out several times over.", "The remaining notes are on the crystal's structure and ground state.", "Another structure of this formula, one from the Materials Project in space group I4/mcm, lies 37 meV per atom below the crystal."], "on_the_method": {"known_error": "Our tests don't cover a spectrum that fails its checks."}}, "run_times": {"this_property": ["r²SCAN single point, 2 runs (12 atoms): 8 s (32 k-points) and 10 s (108 k-points) on 4 vCPUs (AMD EPYC).", "r²SCAN single point with band energies, 3 runs (12 atoms, 54 k-points): from 10 s (bands at 7 k-points) to 17 s (bands at 36 k-points) on 4 vCPUs (AMD EPYC), summing to 40 s.", "HSE06 single point with band energies (12 atoms, 54 k-points, bands at 4 k-points): 52 s on 16 vCPUs (AMD EPYC).", "r²SCAN+SOC single point with band energies (12 atoms, 54 k-points, with a search for the band edges over many further k-points): 16 s on 16 vCPUs (AMD EPYC).", "r²SCAN+SOC ground state and band symmetries (12 atoms, 4×4×4 k-mesh): 64 s on 16 vCPUs (AMD EPYC).", "r²SCAN+SOC single point with independent-particle optics (12 atoms, 128 k-points, 3,456-point k-mesh for the optics, 130 empty bands): 80 min on 16 vCPUs (AMD EPYC).", "r²SCAN single point with independent-particle optics (12 atoms, 128 k-points, 3,456-point k-mesh for the optics, 65 empty bands): 1.9 min on 16 vCPUs (AMD EPYC).", "r²SCAN single point with independent-particle optics (12 atoms, 5×5×5 k-mesh, 65 empty bands): 3.5 min on 4 vCPUs (AMD EPYC).", "Together these used 23 vCPU-hours."]}}